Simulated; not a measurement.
{"formula": "C12H11IO4", "space_group": "P-1", "property": "relaxed structure and formation energy", "method": {"name": "r²SCAN+rVV10", "program": "dft", "known_error": "On molecular and organic crystals with hydrogen in our tests, none with a Hubbard U, it put 14 formation energies 0.1 eV per atom below their measured enthalpies, and made volumes 5% too small, on average. Its competing phases and elements may have used any of our builds. Put on one zero, their energies agreed within 0.13 meV per atom in nine of ten, but about one magnetic run in fifty ended in another state."}, "notes": ["The values with spin–orbit coupling rest on a further run, with no atom moved. All the others leave it out.", "The hull is built from a list of measured and predicted phases of these elements, in the same method. Most of those were relaxed by a learned potential and then loosely by DFT, which in a few left the potential's cell as it was.", "The formation energy leaves out zero-point energy, which matters with so much hydrogen.", "The cohesive energy is relative to free atoms, and not to free molecules.", "An organic compound can lie far above the hull and still keep, since its bonds change only over high barriers.", "The groups are judged by their atoms' distances, and leave out bonds to metals.", "A label such as C1 counts that element's sites, in the structure's order.", "The formation energy is relative to graphite, H₂ molecules, O₂ molecules and solid I₂.", "Our list of phases has no other structure of this formula, so none was compared.", "In a crystal of molecules, the gap in r²SCAN+rVV10 was typically 35 to 45% narrower than by G₀W₀ in our tests."], "structure": {"cell": {"a": 6.798, "b": 9.494, "c": 9.815, "alpha": 109.33, "beta": 93.55, "gamma": 104.89}, "sites": [["C", "2i", 0.1315, 0.1146, 0.2632], ["C", "2i", 0.2243, 0.4916, 0.1523], ["C", "2i", 0.2123, 0.382, 0.4168], ["C", "2i", 0.2206, 0.3414, 0.5402], ["C", "2i", 0.2449, 0.5948, 0.308], ["C", "2i", 0.2435, 0.5397, 0.4282], ["C", "2i", 0.2331, 0.2655, 0.7899], ["C", "2i", 0.267, 0.7495, 0.3371], ["C", "2i", 0.2592, 0.4566, 0.6798], ["C", "2i", 0.2793, 0.6514, 0.5709], ["C", "2i", 0.2807, 0.858, 0.4803], ["C", "2i", 0.2918, 0.613, 0.6954], ["H", "2i", -0.0021, 0.077, 0.3129], ["H", "2i", 0.0725, 0.4048, 0.1158], ["H", "2i", 0.0993, 0.0513, 0.1455], ["H", "2i", 0.0843, 0.1921, 0.7232], ["H", "2i", 0.2, 0.2211, 0.5288], ["H", "2i", 0.2452, 0.5607, 0.0823], ["H", "2i", 0.2656, 0.0943, 0.3118], ["H", "2i", 0.2682, 0.7949, 0.2494], ["H", "2i", 0.2364, 0.2659, 0.9008], ["H", "2i", 0.3372, 0.4266, 0.1391], ["H", "2i", 0.3549, 0.2215, 0.7405], ["O", "2i", 0.171, 0.2753, 0.2807], ["O", "2i", 0.2754, 0.9921, 0.5152], ["O", "2i", 0.264, 0.4248, 0.8031], ["O", "2i", 0.3014, 0.8038, 0.594], ["I", "2i", 0.363, 0.7895, 0.9022]], "relaxed_in": "r²SCAN+rVV10", "before_relaxation": {"source": "a measured one from the Crystallography Open Database", "space_group": "P-1", "cell": {"a": 7.11, "b": 9.583, "c": 9.987, "alpha": 109.64, "beta": 94.73, "gamma": 104.06}, "sites": [["C", "2i", 0.141, 0.1188, 0.2651], ["C", "2i", 0.2118, 0.4913, 0.1559], ["C", "2i", 0.2146, 0.3845, 0.4197], ["C", "2i", 0.2277, 0.3461, 0.5418], ["C", "2i", 0.236, 0.594, 0.311], ["C", "2i", 0.2408, 0.5401, 0.4305], ["C", "2i", 0.2526, 0.2747, 0.7918], ["C", "2i", 0.2564, 0.7457, 0.3412], ["C", "2i", 0.2659, 0.4604, 0.6791], ["C", "2i", 0.2759, 0.6501, 0.5716], ["C", "2i", 0.2757, 0.8557, 0.4842], ["C", "2i", 0.2918, 0.615, 0.6944], ["H", "2i", 0.034, 0.0886, 0.3118], ["H", "2i", 0.083, 0.4181, 0.1258], ["H", "2i", 0.108, 0.0567, 0.1638], ["H", "2i", 0.1194, 0.2143, 0.747], ["H", "2i", 0.2109, 0.2435, 0.5317], ["H", "2i", 0.2269, 0.5532, 0.097], ["H", "2i", 0.2577, 0.104, 0.3068], ["H", "2i", 0.2581, 0.7808, 0.265], ["H", "2i", 0.279, 0.2728, 0.8869], ["H", "2i", 0.31, 0.437, 0.1455], ["H", "2i", 0.3418, 0.2323, 0.7348], ["O", "2i", 0.1758, 0.2782, 0.2845], ["O", "2i", 0.2759, 0.9881, 0.5176], ["O", "2i", 0.2788, 0.4322, 0.8021], ["O", "2i", 0.2959, 0.8031, 0.5951], ["I", "2i", 0.3592, 0.7886, 0.8984]]}}, "values": {"formation_energy_eV_per_atom": -0.249, "energy_above_hull_meV_per_atom": 251, "cohesive_energy_eV_per_atom": 4.93, "band_gap_eV": 2.6, "gap_is_direct": false, "least_direct_gap_eV": 2.68, "density_g_per_cm3": 2.02, "volume_Å3_per_atom": 10.18, "magnetic_order": "none", "formation_energy_with_spin_orbit_eV_per_atom": -0.248, "band_gap_with_spin_orbit_eV": 2.58, "least_direct_gap_with_spin_orbit_eV": 2.67, "covalent_groups_of_non_metals_per_formula_unit": {"C12H11IO4": 1}, "dimensions_of_bonding": 0, "is_polar": false, "nearest_neighbours_Å": {"C–H": 1.08, "C–O": 1.22, "C–C": 1.37, "C–I": 2.09}, "neighbours": {"C1 and C7": "3 H at 1.09 Å and 1 O at 1.43 Å", "C2": "3 H at 1.09 Å and 1 C at 1.49 Å", "C3, C9 and C10": "1 O at 1.34 to 1.35 Å and 2 C at 1.39 to 1.42 Å", "C4 and C8": "1 H at 1.08 Å and 2 C at 1.37 to 1.42 Å (C–C–C 120 to 123°)", "C5 and C6": "3 C at 1.37 to 1.49 Å", "C11": "2 O at 1.22 and 1.39 Å and 1 C at 1.42 Å", "C12": "2 C at 1.39 and 1.40 Å (119° apart) and 1 I at 2.09 Å", "H1, H2, H3, H4, H5, H6, H7, H8, H9, H10 and H11": "1 C at 1.08 to 1.09 Å", "O1, O3 and O4": "2 C at 1.34 to 1.43 Å (118 to 123° apart)", "O2": "1 C at 1.22 Å", "I": "1 C at 2.09 Å"}, "lowest_mixture_of_other_formulas": [{"formula": "(H3O)I·3H2O", "space_group": "P2_1", "share_of_atoms": 0.5, "formation_energy_eV_per_atom": -0.954, "structure_is_by_analogy": true}, {"formula": "C", "share_of_atoms": 0.411}, {"formula": "CH4", "space_group": "I-43m", "share_of_atoms": 0.089, "formation_energy_eV_per_atom": -0.258, "structure_is_from": "the Materials Project"}], "energy_above_that_mixture_meV_per_atom": 251}, "measured": ["Measured at an unlisted temperature: a = 7.110 Å, b = 9.583 Å, c = 9.987 Å, α = 109.64°, β = 94.73° and γ = 104.06° (Acta Crystallographica E, 2011; COD 2229637). The relaxed volume is 6.8% smaller. In the measured cell, the relaxed fractional coordinates put every atom but H within 0.15 Å of its measured place, and every H within 0.35 Å. A measured place of H is often rough, above all where it was found with X-rays, which hardly see H and put it too near the atom that it is bonded to."], "notes_on_the_results": {"notes": ["DFT reaches this structure both by itself and after a learned potential has taken the relaxation's first steps. No distortion of lower symmetry was looked for, except any that an order of spins or orbitals brings, so the crystal may be unstable against one.", "Its volume ends 7% smaller than in the measured structure from which it began. The calculation leaves out thermal and zero-point expansion.", "The strongest bonds, judged by their lengths, form separate C₁₂H₁₁O₄I groups, and the shortest contact between those is H–H at 2.27 Å. Between atoms other than H it is C–O at 2.98 Å.", "No moments survive from a start with parallel spins.", "The band gap is indirect, from Γ to the zone-boundary point k = (0, 0.5, 0). The least direct gap lies at a point near k = (0.12, −0.49, 0.17). Here k is in the reciprocal axes of the conventional cell."]}, "run_times": {"relaxation_and_ground_state": ["The learned potential PET-MAD, first guess at the structure, which DFT may not use (56 atoms): 29 s on 4 vCPUs (AMD EPYC).", "r²SCAN+rVV10 single point, 3 runs (56 atoms): from 6 s (12 k-points) to 23 s (24 k-points, spin-polarised) on 16 vCPUs, summing to 42 s.", "r²SCAN+rVV10 relaxation, 4 runs (56 atoms): from 20 s (24 k-points, 2 steps) to 64 s (16 k-points, 14 steps) on 16 vCPUs (Intel Xeon), summing to 2.5 min.", "r²SCAN+rVV10 single point with band energies, 3 runs (56 atoms, 24 k-points): from 18 s (bands at 15 k-points) to 35 s (bands at 76 k-points) on 16 vCPUs (Intel Xeon), summing to 73 s.", "r²SCAN+rVV10+SOC single point with band energies (56 atoms, 12 k-points, bands at 14 k-points): 29 s on 16 vCPUs (Intel Xeon).", "Together these used 81 vCPU-minutes."]}}